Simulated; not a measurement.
{"formula": "SrCaNi8Sn4", "space_group": "I422", "property": "electric field gradients and quadrupole couplings", "method": {"name": "r²SCAN", "program": "our DFT code", "known_error": "In our tests on 74 crystals, 83 quadrupole couplings of various elements lay typically 10% from the measured ones, and within 25% four times in five, though small ones can be far off."}, "notes": ["The gradients are for atoms at rest. Vzz is the tensor's principal value of largest size. A coupling is the size of eQVzz/h, for the isotope's tabulated quadrupole moment Q (Stone, IAEA, INDC(NDS)-0833, 2021).", "Spin–orbit coupling is left out, which can move the gradients at and beside Sn. In our tests it moved some heavy elements' by next to nothing, and Bi's in Bi₂Se₃ by over half.", "The gradient at Ni is less sure than the known error says. In our repeats of gradients over 0.3 × 10²¹ V/m² that passed our other checks, our DFT code's and VASP's sizes differed by over a quarter at 17 of 48 sites of Ni and 12 of 44 of Ir, against 4% of all others."], "caution": "Some of these results are doubtful; see the notes after them.", "values": {"sites": {"Sr": {"Vzz_1e21_V_per_m2": 10.9, "asymmetry": 0.0, "isotope": "87Sr", "quadrupole_coupling_size_MHz": 80.3, "highest_NQR_line_MHz": 13.4}, "Ca": {"Vzz_1e21_V_per_m2": 4.93, "asymmetry": 0.0, "Vzz_axis": "along c", "isotope": "43Ca", "quadrupole_coupling_size_MHz": 4.86, "highest_NQR_line_MHz": 1.04}, "Ni": {"Vzz_1e21_V_per_m2": -2.02, "asymmetry": 0.42, "isotope": "61Ni", "quadrupole_coupling_size_MHz": 7.89, "highest_NQR_line_MHz": 4.06}, "Sn": {"Vzz_1e21_V_per_m2": 11.0, "asymmetry": 0.62}}}, "structure": {"cell": {"a": 7.749, "c": 7.739}, "sites": [["Sr", "2a", 0, 0, 0], ["Ca", "2b", 0, 0, 0.5], ["Ni", "16k", 0.1349, 0.3606, 0.587], ["Sn", "8j", 0.3405, 0.8405, 0.25]], "relaxed_in": "r²SCAN", "starting_structure": "a calculated one from the Materials Project"}, "ground_state": {"method": "r²SCAN", "program": "our DFT code", "energy_above_hull_meV_per_atom": 10, "magnetic_order": "none"}, "notes_on_the_results": {"notes": ["At Sr, Ni and Sn, a coarser mesh of k-points may change the gradient by up to a quarter, or by 0.04 × 10²¹ V/m² where it is small."]}, "run_times": {"this_property": ["Our DFT code, r²SCAN single point with electric field gradients (14 atoms, 864 k-points): 23 s on 16 vCPUs (AMD EPYC).", "Our DFT code, r²SCAN single point with electric field gradients (14 atoms, 8×8×8 k-mesh): 45 s on 4 vCPUs (AMD EPYC).", "Together these used 9.1 vCPU-minutes."]}}